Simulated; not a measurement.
{"material": "amorphous Co₄₀Fe₄₀Hf₂₀", "nominal_atomic_percent": {"Co": 40.0, "Fe": 40.0, "Hf": 20.0}, "how_its_cells_were_made": "The learned potential PET-OMat-S 1.0 cooled 4 melts of about 100 atoms (starting temperature 1800 to 2100 K) at 14 to 17 K/ps, with its pressure corrected to DFT's, to 45% of their starting temperature, and then to 300 K in a few ps. VASP, in r²SCAN at one k-point, with collinear spin from a ferromagnetic start, then relaxed each glass's atoms and volume at 0 K. So fast a quench leaves more disorder than a real glass has, and the composition may really crystallise or unmix.", "cell": "Number 4 of 4. One cell's values scatter about the glass's.", "atoms_in_the_cell": {"Co": 40, "Fe": 40, "Hf": 20}, "structure": {"method": "A learned potential's quench, relaxed in r²SCAN by VASP.", "cubic_cell_side_angstrom": 10.991, "positions_angstrom": {"Co": [[10.77, 3.32, 2.69], [2.93, 3.16, 10.55], [2.38, 5.49, 7.81], [2.98, 3.26, 7.68], [4.9, 4.69, 7.0], [0.2, 10.84, 0.71], [3.29, 7.85, 1.32], [7.11, 6.08, 4.04], [4.98, 4.59, 4.41], [8.39, 3.58, 0.4], [1.73, 3.42, 3.97], [5.56, 1.7, 4.09], [6.64, 6.16, 6.44], [7.52, 5.86, 1.7], [7.59, 8.73, 9.49], [2.95, 1.25, 8.89], [8.85, 0.97, 0.55], [4.32, 9.39, 6.43], [1.27, 6.93, 1.13], [0.45, 1.18, 4.68], [4.86, 9.09, 2.33], [3.13, 8.41, 3.91], [8.73, 9.98, 2.38], [10.42, 10.31, 6.4], [8.92, 5.79, 5.58], [3.51, 5.44, 0.65], [1.71, 1.76, 2.11], [2.8, 1.15, 4.08], [7.95, 6.03, 10.31], [6.58, 10.46, 3.35], [8.86, 4.67, 3.33], [6.38, 8.46, 7.15], [5.56, 2.33, 6.63], [9.3, 7.21, 3.23], [7.66, 1.67, 7.47], [1.5, 1.2, 6.91], [4.17, 5.05, 9.33], [6.91, 8.12, 2.67], [8.42, 0.14, 9.2], [4.07, 7.1, 7.47]], "Fe": [[9.46, 9.72, 10.73], [6.45, 1.72, 1.71], [9.25, 2.41, 9.22], [8.55, 2.35, 2.61], [5.2, 8.68, 9.1], [10.13, 9.08, 8.37], [4.33, 10.43, 4.29], [8.38, 7.87, 0.83], [4.92, 2.74, 8.92], [3.89, 9.78, 10.95], [1.24, 8.93, 10.59], [10.02, 1.6, 6.93], [9.77, 4.74, 9.49], [3.61, 2.87, 5.39], [2.28, 0.7, 0.03], [0.16, 5.71, 7.31], [9.98, 3.04, 4.82], [2.16, 7.35, 5.88], [10.43, 9.69, 4.0], [4.39, 0.41, 2.05], [10.4, 0.88, 2.59], [3.8, 0.72, 6.49], [2.95, 5.14, 5.66], [1.59, 4.28, 1.57], [6.23, 10.87, 5.85], [1.09, 7.65, 8.2], [8.15, 10.07, 7.21], [3.22, 7.33, 9.84], [6.65, 3.86, 2.74], [10.61, 7.9, 5.87], [10.59, 8.53, 1.65], [9.58, 3.98, 7.07], [1.01, 3.42, 6.23], [7.03, 1.88, 10.2], [5.27, 5.91, 2.45], [6.02, 6.47, 8.8], [4.69, 1.42, 10.92], [0.63, 3.07, 8.58], [10.26, 7.38, 10.15], [0.88, 7.86, 3.6]], "Hf": [[8.68, 6.98, 7.87], [5.87, 4.21, 0.18], [4.0, 3.11, 2.37], [1.31, 5.36, 10.06], [2.79, 5.96, 3.15], [2.75, 9.69, 8.38], [2.02, 10.02, 2.29], [1.78, 9.97, 5.45], [5.67, 0.11, 8.54], [0.15, 0.34, 9.11], [8.01, 8.56, 5.0], [0.17, 5.51, 4.48], [10.98, 2.62, 0.25], [7.23, 4.12, 8.43], [6.68, 10.29, 0.5], [10.08, 5.59, 1.24], [7.34, 3.61, 5.29], [8.59, 0.65, 4.75], [5.03, 7.38, 4.92], [5.67, 7.36, 0.31]]}}, "density": {"method": "The volume that VASP's r²SCAN gave after the learned potential's quench.", "known_error": "Against 31 measured amorphous metals it was 3% high on average, and its root-mean-square error in a change was 9%.", "g_per_cm3": 10.2}}